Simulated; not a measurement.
{"formula": "Na3LiPa2Te6", "space_group": "C2/m", "property": "magnetic ground state among collinear orders", "method": {"name": "r²SCAN+rVV10", "program": "dft", "known_error": "On compounds of Ce, Yb and the actinides in our tests, it told rightly whether a magnet has a net moment or is an antiferromagnet in 29 of 41, and gave moments to 30 of 43 that have no magnetic order. Its competing phases and elements may have used any of our builds. Put on one zero, their energies agreed within 0.13 meV per atom in nine of ten, but about one magnetic run in fifty ended in another state."}, "notes": ["The moments are spins alone, and a site's is that within a sphere whose radius is about 0.4 of its atom's shortest bond.", "Few compounds of Pa have been made, so a missing competing phase is likelier than usual.", "A partly filled 5f shell has several states in r²SCAN, and a calculation can end in one that is up to 0.1 eV per atom above the lowest, with another gap and another ranking of the magnetic orders.", "The moments on protactinium are the spins alone, without the orbital moment, which opposes the spin and is usually as large or larger. The real moments on protactinium, and their order, may be quite different, or they may vanish.", "The fillings of the 5f orbitals in these states weren't compared, so some of the difference between them may not be a coupling of the spins.", "Spin–orbit coupling, which is left out, splits the 5f bands of protactinium, and may change the band gap markedly.", "With moments on an open 5f shell, the gap in r²SCAN+rVV10 was typically one to two thirds of HSE06's in our tests, both without spin–orbit coupling, which may narrow them."], "caution": "Some of these results are doubtful; see the notes after them.", "structure": {"cell": {"a": 7.703, "b": 13.336, "c": 7.792, "beta": 109.26}, "sites": [["Na", "2a", 0, 0, 0], ["Na", "4g", 0, 0.3338, 0], ["Li", "2d", 0, 0.5, 0.5], ["Pa", "4h", 0, 0.1668, 0.5], ["Te", "4i", 0.242, 0, 0.7367], ["Te", "8j", 0.2466, 0.3319, 0.7351]], "relaxed_in": "r²SCAN+rVV10", "starting_structure": "a calculated one from the Alexandria database"}, "values": {"magnetic_order": "antiferromagnetic", "kind_of_order_is_decided_in_this_method": true, "net_moment_μB_per_formula_unit": 0.0, "site_moments_μB": {"Pa": [1.06, -1.06]}, "list_of_orders": [{"order": "spins opposed in all of the Pa–Pa pairs at 4.34 Å, all at 4.51 Å and none at 7.82 Å", "energy_meV_per_magnetic_atom": -100}, {"order": "the ground state's order (spins opposed in all of the Pa–Pa pairs at 4.34 Å, all at 4.51 Å and all at 7.82 Å)", "energy_meV_per_magnetic_atom": -100}, {"order": "spins opposed in all of the Pa–Pa pairs at 4.34 Å, none at 4.51 Å and none at 7.82 Å", "energy_meV_per_magnetic_atom": -99}, {"order": "spins opposed in all of the Pa–Pa pairs at 4.34 Å, none at 4.51 Å and all at 7.82 Å", "energy_meV_per_magnetic_atom": -98}, {"order": "parallel spins", "energy_meV_per_magnetic_atom": 0}]}, "ground_state": {"method": "r²SCAN+rVV10", "program": "dft", "energy_above_hull_meV_per_atom": 4}, "notes_on_the_results": {"notes": ["By their coarse meshes of k-points, the list's energies can be several meV off.", "Spins are opposed in all of the Pa–Pa pairs at 4.45 Å. The spins form alternating (010) layers, 2.2 to 4.4 Å apart.", "This is the lowest state found from 11 collinear starts. The list's distances and energies, per Pa, are from rougher runs with fewer k-points, on the structure relaxed from parallel spins. With the two compared states relaxed and with the full k-points, this state lies 122 meV per Pa below parallel spins. The list leaves out further states, from −98 up.", "Its bands and formation energy have no values with spin–orbit coupling, since the further runs for that didn't find the crystal's gap again, even without the coupling.", "The sizes of their spin moments in μB with the coupling, and in brackets without it, are: Pa 0.97 (1.02)."]}}